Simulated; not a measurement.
{"material": "Zr on 4H-SiC(0001)", "family": "contacts to silicon carbide", "design": {"semiconductor": "4H-SiC", "face": "(0001)", "contact": "Zr"}, "name": "Zr on 4H-SiC(0001)", "semiconductor": "4H-SiC", "semiconductor_face": "(0001)", "contact": "Zr", "contact_structure": "hcp", "contact_space_group": "P6_3/mmc", "spin": "none, so any magnetic order is left out", "terminating_element": null, "segregated_element": null, "method": "Periodic cells of alternating semiconductor and contact, each with two interfaces and its own orientation of the contact, which takes the strain. The learned potential PET-MAD chose each cell's endings and arrangement. Our DFT code then relaxed all but the semiconductor's middle in r²SCAN (PAW, 480 eV). A barrier joins r²SCAN's Fermi level to the bulk's HSE06 band edges through the electrostatic potential in that middle, with spin–orbit coupling in the valence edge. It is the named face's, and the interface energy is the mean of that face's and the opposite one's. The interface energy is against the bulk semiconductor and the strained contact, whose strain energy is the learned potential's, at the chemical potentials given, which are in the middle of any range that is left free, and against the pure element for any added atoms. That with no reservoir has each cell at the potentials that favour it least, of those that the two crystals allow. A relaxation has settled once its forces are under 0.12 eV/Å and the next step promises under 0.03 eV, or once they are under 0.35 eV/Å and two steps have gained under 0.03 eV.", "check_against_measurements": {"summary": "This method failed its comparison with measurements on such contacts. Against 8 published barriers of cleanly laid or reacted contacts on bare 6H-SiC, it was 0.39 eV off (root mean square), and 0.18 eV too high on average. Seven more, on oxygen-covered 3C-SiC, were 0.71 eV too low. Over all 15, the difference between two contacts was 0.51 eV off, which is worse than the 0.41 eV of predicting none, and had the right sign in only 12 of 23 pairs that differ by 0.2 eV or more. Most compounds, and interface energies, are unchecked. The calculated gaps are 0.11 to 0.14 eV under the measured ones in Hara's thesis (Kyoto University). So these values are this method's, and aren't known to be a real contact's.", "properties": {}}, "notes": ["on this polar face the barrier is rough, as the potential's slope in the semiconductor's middle is followed in a straight line to the face", "every interface is clean and at 0 K; the search lets the outer 3 to 4 Å of each crystal mix, which for a reactive metal can take up most or all of the contact, as that may be only 11 Å thick", "the search is short and can miss the lowest arrangement, and the barriers have no image lowering or band bending", "the k-mesh is shifted to leave out the zone's centre, so states at a band's very edge aren't sampled; a negative barrier means that the Fermi level lies in the band, and its size is rough", "VASP supplied the band edges' small steps from the k-mesh to the true extrema, and the spin–orbit shift", "the search could add or remove outer atoms, so the element that meets the contact needn't be the one that usually ends this face"], "caution": "Some of these results are doubtful; see the notes after them.", "electron_barrier_eV": 1.03, "hole_barrier_eV": 2.1, "hse06_band_gap_eV": 3.14, "interface_energy_J_per_m2": -0.12, "interface_energy_with_no_reservoir_J_per_m2": -0.12, "values_are": "means over the cells", "cells_without_a_result": 0, "barrier_standard_error_eV": 0.19, "barrier_standard_error_is": "from the 0.27 eV by which such a contact's cells usually scatter", "chemical_potentials_against_the_elements_eV": {"Si": -0.36, "C": -0.36, "Zr": 0.0}, "cells": [{"contact_face": "(10-10)", "contact_strains_percent": [3.4, -5.2], "area_angstrom2": 32.8, "formula": "C37Si37Zr20", "electron_barrier_eV": 1.05, "hole_barrier_eV": 2.08, "interface_energy_J_per_m2": -0.12, "rough_electron_barrier_at_the_opposite_face_eV": 0.79, "k_mesh": [6, 6, 1], "largest_force_eV_per_angstrom": 0.099, "relaxation_settled": true, "thickest_mixed_layer_angstrom": 2.0, "contact_atoms": 20, "contact_atoms_over_3.6_angstrom_from_the_semiconductors": 5, "structure_from_the_learned_potential": {"lattice_angstrom": [[6.152, 0.0, 0.0], [-3.076, 5.327, 0.0], [-2.412, 0.947, 36.486]], "species": ["Zr", "Zr", "C", "Zr", "Zr", "Zr", "Zr", "C", "C", "C", "C", "Si", "Si", "Si", "Si", "C", "C", "C", "C", "Si", "Si", "Si", "Si", "C", "C", "C", "C", "Si", "Si", "Si", "Si", "C", "C", "C", "C", "Si", "Si", "Si", "Si", "C", "C", "C", "C", "Si", "Si", "Si", "Si", "C", "C", "C", "C", "Si", "Si", "Si", "Si", "C", "C", "C", "C", "Si", "Si", "Si", "Si", "C", "C", "C", "C", "Si", "Si", "Si", "Si", "C", "C", "C", "C", "Si", "Si", "Si", "Si", "Zr", "Zr", "Zr", "Zr", "Si", "Zr", "Zr", "Zr", "Zr", "Zr", "Zr", "Zr", "Zr", "Zr", "Zr"], "cartesian_positions_angstrom": [[-1.543, 3.092, -14.755], [1.531, 3.092, -14.757], [-0.003, 1.876, -13.614], [4.633, 0.866, -12.266], [1.522, 0.866, -12.27], [0.002, 3.52, -12.091], [3.077, 3.539, -12.082], [-0.002, 0.011, -10.4], [3.073, 0.006, -10.394], [1.532, 2.65, -10.392], [-1.535, 2.65, -10.392], [1.535, 4.449, -9.754], [-1.539, 4.449, -9.755], [3.074, 1.759, -9.75], [-0.001, 1.762, -9.741], [-1.54, 4.437, -7.876], [1.539, 4.437, -7.876], [3.075, 1.774, -7.871], [-0.001, 1.773, -7.865], [3.076, 3.548, -7.237], [-0.0, 3.55, -7.238], [1.538, 0.886, -7.234], [4.612, 0.886, -7.233], [0.0, 3.551, -5.354], [1.538, 0.886, -5.352], [3.076, 3.551, -5.353], [4.614, 0.886, -5.351], [1.538, 4.438, -4.72], [3.076, 1.775, -4.72], [-1.538, 4.438, -4.721], [0.0, 1.775, -4.721], [1.538, 4.44, -2.836], [3.076, 1.776, -2.836], [-1.538, 4.44, -2.836], [0.0, 1.776, -2.836], [0.0, 0.0, -2.205], [-1.538, 2.664, -2.205], [3.076, 0.0, -2.205], [1.538, 2.664, -2.205], [0.0, 0.0, -0.312], [-1.538, 2.664, -0.312], [3.076, 0.0, -0.312], [1.538, 2.664, -0.312], [1.538, 4.44, 0.312], [3.076, 1.776, 0.312], [-1.538, 4.44, 0.312], [0.0, 1.776, 0.312], [1.538, 4.44, 2.199], [3.076, 1.776, 2.199], [-1.538, 4.44, 2.199], [0.0, 1.776, 2.199], [0.0, 3.552, 2.83], [1.538, 0.888, 2.83], [3.076, 3.552, 2.83], [4.614, 0.888, 2.83], [0.0, 3.554, 4.725], [1.54, 0.891, 4.727], [3.075, 3.552, 4.733], [4.614, 0.889, 4.733], [1.534, 4.439, 5.349], [3.075, 1.776, 5.352], [-1.536, 4.442, 5.342], [0.003, 1.779, 5.342], [-1.534, 4.444, 7.236], [0.007, 1.78, 7.237], [1.53, 4.439, 7.249], [3.076, 1.778, 7.257], [3.075, 5.329, 7.842], [-1.528, 2.67, 7.852], [1.536, 2.666, 7.884], [-0.006, 5.327, 7.884], [3.069, 5.327, 9.724], [-1.51, 2.675, 9.75], [-0.013, 5.325, 9.81], [1.537, 2.664, 9.81], [3.124, 1.801, 10.345], [1.561, 4.46, 10.385], [-0.016, 1.739, 10.406], [-1.592, 4.432, 10.408], [2.978, 0.088, 12.421], [1.612, 2.589, 12.432], [-1.418, 2.695, 12.731], [2.925, 5.257, 12.888], [0.725, 4.002, 14.342], [3.764, 1.244, 15.385], [0.638, 1.522, 15.46], [2.367, 4.021, 16.286], [-1.02, 4.09, 16.196], [2.197, 1.396, 18.262], [5.253, 1.417, 18.281], [0.654, 4.058, 18.908], [3.73, 4.1, 19.117], [0.66, 1.365, 21.185], [3.736, 1.337, 21.203]]}, "structure_relaxed_in_r2scan": {"lattice_angstrom": [[6.152, 0.0, 0.0], [-3.076, 5.327, 0.0], [-2.421, 1.025, 36.481]], "species": ["Zr", "Zr", "C", "Zr", "Zr", "Zr", "Zr", "C", "C", "C", "C", "Si", "Si", "Si", "Si", "C", "C", "C", "C", "Si", "Si", "Si", "Si", "C", "C", "C", "C", "Si", "Si", "Si", "Si", "C", "C", "C", "C", "Si", "Si", "Si", "Si", "C", "C", "C", "C", "Si", "Si", "Si", "Si", "C", "C", "C", "C", "Si", "Si", "Si", "Si", "C", "C", "C", "C", "Si", "Si", "Si", "Si", "C", "C", "C", "C", "Si", "Si", "Si", "Si", "C", "C", "C", "C", "Si", "Si", "Si", "Si", "Zr", "Zr", "Zr", "Zr", "Si", "Zr", "Zr", "Zr", "Zr", "Zr", "Zr", "Zr", "Zr", "Zr", "Zr"], "cartesian_positions_angstrom": [[-1.556, 2.969, -14.783], [1.545, 2.986, -14.772], [-0.006, 1.85, -13.604], [4.624, 0.894, -12.234], [1.53, 0.9, -12.239], [-0.003, 3.544, -12.112], [3.074, 3.585, -12.085], [-0.0, 0.018, -10.404], [3.075, 0.014, -10.416], [1.53, 2.661, -10.395], [-1.532, 2.662, -10.393], [1.534, 4.454, -9.766], [-1.535, 4.454, -9.765], [3.075, 1.774, -9.764], [-0.001, 1.775, -9.748], [-1.537, 4.444, -7.877], [1.538, 4.444, -7.877], [3.076, 1.779, -7.874], [0.0, 1.778, -7.865], [3.076, 3.554, -7.246], [0.0, 3.554, -7.243], [1.538, 0.892, -7.239], [4.613, 0.892, -7.24], [0.0, 3.554, -5.35], [1.539, 0.889, -5.348], [3.076, 3.554, -5.352], [4.613, 0.889, -5.349], [1.538, 4.441, -4.722], [3.076, 1.778, -4.722], [-1.538, 4.441, -4.722], [-0.0, 1.777, -4.722], [1.538, 4.44, -2.836], [3.076, 1.776, -2.836], [-1.538, 4.44, -2.836], [0.0, 1.776, -2.836], [0.0, 0.0, -2.205], [-1.538, 2.664, -2.205], [3.076, 0.0, -2.205], [1.538, 2.664, -2.205], [0.0, 0.0, -0.312], [-1.538, 2.664, -0.312], [3.076, 0.0, -0.312], [1.538, 2.664, -0.312], [1.538, 4.44, 0.312], [3.076, 1.776, 0.312], [-1.538, 4.44, 0.312], [0.0, 1.776, 0.312], [1.538, 4.44, 2.199], [3.076, 1.776, 2.199], [-1.538, 4.44, 2.199], [0.0, 1.776, 2.199], [0.0, 3.552, 2.83], [1.538, 0.888, 2.83], [3.076, 3.552, 2.83], [4.614, 0.888, 2.83], [0.0, 3.551, 4.719], [1.54, 0.888, 4.721], [3.076, 3.551, 4.73], [4.614, 0.887, 4.73], [1.533, 4.436, 5.352], [3.074, 1.774, 5.355], [-1.534, 4.441, 5.344], [0.005, 1.777, 5.343], [-1.532, 4.444, 7.23], [0.009, 1.778, 7.229], [1.53, 4.434, 7.246], [3.075, 1.774, 7.252], [3.074, 5.327, 7.842], [-1.525, 2.668, 7.847], [1.535, 2.662, 7.891], [-0.004, 5.323, 7.891], [3.07, 5.326, 9.706], [-1.508, 2.674, 9.72], [-0.01, 5.323, 9.813], [1.539, 2.66, 9.813], [3.136, 1.804, 10.336], [1.574, 4.464, 10.401], [-0.035, 1.729, 10.444], [-1.607, 4.418, 10.441], [2.998, 0.106, 12.408], [1.636, 2.574, 12.424], [-1.385, 2.686, 12.865], [2.942, 5.258, 12.966], [0.717, 3.984, 14.36], [3.775, 1.212, 15.422], [0.614, 1.508, 15.51], [2.374, 4.02, 16.337], [-1.016, 4.036, 16.287], [2.186, 1.444, 18.313], [5.234, 1.443, 18.332], [0.651, 4.111, 18.904], [3.728, 4.137, 19.098], [0.663, 1.309, 21.218], [3.732, 1.319, 21.265]]}}, {"contact_face": "(0001)", "contact_strains_percent": [-5.2, -5.2], "area_angstrom2": 24.6, "formula": "C27Si27Zr18", "electron_barrier_eV": 1.01, "hole_barrier_eV": 2.13, "interface_energy_J_per_m2": -0.12, "rough_electron_barrier_at_the_opposite_face_eV": 0.73, "k_mesh": [6, 6, 1], "largest_force_eV_per_angstrom": 0.099, "relaxation_settled": true, "thickest_mixed_layer_angstrom": 0.0, "contact_atoms": 18, "contact_atoms_over_3.6_angstrom_from_the_semiconductors": 12, "structure_from_the_learned_potential": {"lattice_angstrom": [[0.0, 5.327, 0.0], [-4.614, -2.664, 0.0], [-2.218, -2.252, 38.324]], "species": ["Zr", "Zr", "Zr", "Zr", "Zr", "Zr", "C", "C", "C", "Si", "Si", "Si", "C", "C", "C", "Si", "Si", "Si", "C", "C", "C", "Si", "Si", "Si", "C", "C", "C", "Si", "Si", "Si", "C", "C", "C", "Si", "Si", "Si", "C", "C", "C", "Si", "Si", "Si", "C", "C", "C", "Si", "Si", "Si", "C", "C", "C", "Si", "Si", "Si", "C", "C", "C", "Si", "Si", "Si", "Zr", "Zr", "Zr", "Zr", "Zr", "Zr", "Zr", "Zr", "Zr", "Zr", "Zr", "Zr"], "cartesian_positions_angstrom": [[-3.07, 1.773, -14.845], [-1.533, 4.437, -14.845], [-4.608, -0.89, -14.845], [-3.076, 3.551, -12.17], [-4.613, 0.888, -12.17], [-1.538, 0.888, -12.17], [-1.539, 2.662, -10.391], [-4.615, 2.662, -10.391], [-3.077, -0.001, -10.391], [-4.614, -0.89, -9.75], [-1.539, 4.437, -9.75], [-3.077, 1.774, -9.75], [-1.538, 4.436, -7.873], [-4.614, -0.891, -7.873], [-3.076, 1.773, -7.873], [-1.538, 0.885, -7.234], [-4.614, 0.885, -7.235], [-3.076, 3.548, -7.235], [-1.538, 0.887, -5.352], [-3.076, -1.777, -5.352], [-4.613, 0.887, -5.353], [-4.614, -0.889, -4.72], [-1.538, 4.438, -4.72], [-3.076, 1.774, -4.72], [-4.614, -0.888, -2.836], [-1.538, 4.44, -2.836], [-3.076, 1.776, -2.836], [-3.076, 0.0, -2.205], [0.0, 0.0, -2.205], [-1.538, 2.664, -2.205], [-3.076, 0.0, -0.312], [0.0, 0.0, -0.312], [-1.538, 2.664, -0.312], [-4.614, -0.888, 0.312], [-1.538, 4.44, 0.312], [-3.076, 1.776, 0.312], [-4.614, -0.888, 2.199], [-1.538, 4.44, 2.199], [-3.076, 1.776, 2.199], [-1.538, 0.888, 2.83], [-3.076, -1.776, 2.83], [-4.614, 0.888, 2.83], [-1.539, 0.889, 4.732], [-3.077, -1.775, 4.732], [-4.615, 0.889, 4.732], [-4.615, -0.887, 5.346], [-1.539, 4.44, 5.346], [-3.077, 1.777, 5.346], [-1.536, 4.443, 7.247], [-4.612, -0.885, 7.247], [-3.074, 1.779, 7.246], [-1.536, 2.667, 7.864], [-3.074, 0.003, 7.865], [-4.612, 2.667, 7.865], [-1.539, 2.666, 9.773], [-4.615, 2.666, 9.774], [-3.077, 0.002, 9.774], [-1.537, 4.441, 10.37], [-4.613, -0.887, 10.37], [-3.075, 1.777, 10.37], [-4.612, 2.666, 12.521], [-3.074, 0.002, 12.521], [-1.536, 2.666, 12.521], [-3.638, -1.451, 15.328], [-2.1, 1.213, 15.328], [-0.563, 3.876, 15.328], [-0.695, 2.18, 18.074], [-2.233, -0.484, 18.074], [-3.771, 2.18, 18.074], [-2.218, 1.29, 20.771], [-3.756, -1.374, 20.771], [-0.681, 3.954, 20.771]]}, "structure_relaxed_in_r2scan": {"lattice_angstrom": [[0.0, 5.327, 0.0], [-4.614, -2.664, 0.0], [-2.521, -2.092, 38.279]], "species": ["Zr", "Zr", "Zr", "Zr", "Zr", "Zr", "C", "C", "C", "Si", "Si", "Si", "C", "C", "C", "Si", "Si", "Si", "C", "C", "C", "Si", "Si", "Si", "C", "C", "C", "Si", "Si", "Si", "C", "C", "C", "Si", "Si", "Si", "C", "C", "C", "Si", "Si", "Si", "C", "C", "C", "Si", "Si", "Si", "C", "C", "C", "Si", "Si", "Si", "C", "C", "C", "Si", "Si", "Si", "Zr", "Zr", "Zr", "Zr", "Zr", "Zr", "Zr", "Zr", "Zr", "Zr", "Zr", "Zr"], "cartesian_positions_angstrom": [[-3.115, 1.799, -14.848], [-1.577, 4.462, -14.848], [-4.653, -0.865, -14.848], [-3.084, 3.556, -12.154], [-4.622, 0.893, -12.154], [-1.546, 0.893, -12.154], [-1.544, 2.668, -10.399], [-4.62, 2.668, -10.399], [-3.082, 0.004, -10.399], [-4.62, -0.884, -9.761], [-1.544, 4.443, -9.761], [-3.082, 1.78, -9.761], [-1.542, 4.442, -7.873], [-4.618, -0.886, -7.873], [-3.08, 1.778, -7.873], [-1.542, 0.89, -7.243], [-4.617, 0.89, -7.243], [-3.079, 3.554, -7.243], [-1.54, 0.889, -5.349], [-3.078, -1.775, -5.349], [-4.616, 0.889, -5.349], [-4.615, -0.887, -4.723], [-1.539, 4.44, -4.723], [-3.078, 1.777, -4.723], [-4.614, -0.888, -2.836], [-1.538, 4.44, -2.836], [-3.076, 1.776, -2.836], [-3.076, 0.0, -2.205], [0.0, 0.0, -2.205], [-1.538, 2.664, -2.205], [-3.076, 0.0, -0.312], [0.0, 0.0, -0.312], [-1.538, 2.664, -0.312], [-4.614, -0.888, 0.312], [-1.538, 4.44, 0.312], [-3.076, 1.776, 0.312], [-4.614, -0.888, 2.199], [-1.538, 4.44, 2.199], [-3.076, 1.776, 2.199], [-1.538, 0.888, 2.83], [-3.076, -1.776, 2.83], [-4.614, 0.888, 2.83], [-1.504, 0.869, 4.724], [-3.042, -1.795, 4.724], [-4.58, 0.869, 4.724], [-4.575, -0.909, 5.35], [-1.5, 4.418, 5.35], [-3.038, 1.754, 5.349], [-1.471, 4.401, 7.239], [-4.547, -0.926, 7.239], [-3.009, 1.738, 7.239], [-1.466, 2.622, 7.87], [-3.003, -0.042, 7.87], [-4.541, 2.622, 7.87], [-1.432, 2.604, 9.762], [-4.508, 2.604, 9.762], [-2.97, -0.06, 9.762], [-1.43, 4.378, 10.402], [-4.506, -0.949, 10.402], [-2.968, 1.715, 10.402], [-4.464, 2.578, 12.598], [-2.926, -0.085, 12.598], [-1.388, 2.578, 12.598], [-4.312, -1.063, 15.313], [-2.774, 1.6, 15.313], [-1.236, 4.264, 15.313], [-1.099, 2.415, 18.052], [-2.636, -0.248, 18.052], [-4.174, 2.415, 18.052], [-2.542, 1.471, 20.767], [-4.08, -1.192, 20.767], [-1.004, 4.135, 20.767]]}}], "notes_on_the_results": {"notes": ["in 1 of its 2 cells the two crystals have mixed, so the interface isn't abrupt: the barrier there is that of the mixed layer found, and not of the contact's own crystal and face, and the interface energy includes the heat of that reaction, as far as this thin cell and short search let it go"]}, "run_times": ["structure search with the learned potential PET-MAD, 3 runs (72 to 158 atoms): 401 to 1,076 s each on 16 vCPUs (AMD EPYC, Intel Xeon).", "r²SCAN relaxation in our DFT code, 2 runs (72 to 94 atoms): 135 to 161 s each on 16 vCPUs (AMD EPYC).", "r²SCAN single point in our DFT code (94 atoms): 233 s on 16 vCPUs (AMD EPYC).", "r²SCAN single point in our DFT code (72 atoms): 37 s on 16 vCPUs (AMD EPYC)."]}